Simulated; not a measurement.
{"formula": "CsF3", "space_group": "R-3m", "property": "spin–orbit splittings at the band edges", "method": {"name": "r²SCAN with spin–orbit coupling", "program": "dft", "known_error": "In our tests on 11 semiconductors with no atom heavier than tellurium, r²SCAN's split-off energies were typically 5% under the measured ones (in Carrier and Wei, arXiv:cond-mat/0403409), while its gaps are usually too narrow, and its spin splittings have had only one test against measurement (Sakano et al., arXiv:1205.3005)."}, "notes": ["The bands, and so the gap, were made self-consistent with spin–orbit coupling, with no atom moved.", "The crystal has an inversion, which with time reversal keeps every level twofold, so no band's spins are split.", "Coordinates of k are in the reciprocal axes of the conventional cell.", "The remaining notes are on the crystal's structure and ground state.", "DFT overbinds the F₃⁻ ion. In our test of the free ion, F⁻ and F₂ bind by 1.03 eV in CCSD(T), but by 1.76 in r²SCAN and 1.24 in HSE06. So a crystal that holds it can seem more stable than it is, by about that difference for each ion. In our tests on three salts of Br₃⁻ and I₃⁻, which are measured from the solid halogens, r²SCAN and HSE06 differed by under 0.1 eV, against 0.6 to 0.7 for those of F₃⁻.", "The gap of a halide in r²SCAN is typically 25 to 35% too narrow, by our tests."], "values": {"r²SCAN_gap_without_the_coupling_eV": 2.79, "r²SCAN_gap_with_the_coupling_eV": 2.76, "valence_top_at": "Γ", "conduction_bottom_at": "near k = (0, 0, 0.5)", "valence_spin_splitting_meV": 0, "valence_spin_splitting_coefficient_α_eV_Å": 0, "conduction_spin_splitting_meV": 0, "conduction_spin_splitting_coefficient_α_eV_Å": 0}, "structure": {"cell": {"a": 5.35, "c": 9.327}, "sites": [["Cs", "3a", 0, 0, 0], ["F", "3b", 0, 0, 0.5], ["F", "6c", 0, 0, 0.3158]], "relaxed_in": "r²SCAN", "starting_structure": "a calculated one from the Alexandria database"}, "ground_state": {"method": "r²SCAN", "program": "dft", "energy_above_hull_meV_per_atom": 0, "magnetic_order": "none"}, "notes_on_the_results": {"notes": ["Without the coupling, neither edge is a threefold level that lies clear of the other bands, so no split-off energy is given."]}, "run_times": {"this_property": ["r²SCAN+SOC single point with band energies (4 atoms, 175 k-points, with a search for the band edges over many further k-points): 6 s on 4 vCPUs (AMD EPYC)."]}}